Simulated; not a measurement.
{"material": "amorphous Ge₄₂S₅₈", "family": "infrared chalcogenide glasses", "design": {"base": "S", "second": "Ge", "second_percent": 42, "third": null, "third_percent": 0, "fourth": null, "fourth_percent": 0}, "nominal_atomic_percent": {"Ge": 42.0, "S": 58.0}, "method": "A learned potential (a NEP) cooled 6 melts of about 100 atoms (starting temperature 1200 K) at 0.7 K/ps, under 0.3 GPa, and another, PET-MAD, annealed them. r²SCAN+rVV10 then relaxed each glass's atoms and volume at 0 K. The melts were cooled under a load, which was chosen to bring six trial glasses near their measured densities. So fast a quench leaves more disorder than a real glass has, and the composition may really crystallise or unmix. VASP then calculated the cells in r²SCAN+rVV10 at one k-point, without spin. A cell counts as relaxed if no force is over 0.15 eV/Å. A learned potential proposes how the ions follow a strain or a field, and directions in which it slides are pinned. That can leave one cell's modulus a fifth too high. The moduli are Voigt's averages, an upper bound. Neighbours are counted within 0.4 Å of the sum of their covalent radii but not across four-membered rings, and their means are over the atoms. The mean bond length averages each kind of bond's median. The formation energy is from the elements' crystals and molecules, whose runs had their own cutoff and k-meshes, with no correction. The electrons' responses are plain r²SCAN's. The spectrum is of independent electrons on a finer mesh, with the empty bands raised by HSE06's shift. Tauc's line is fitted where α is 100,000 to 400,000 per cm. The index is at 1550 nm, from that spectrum alone. The index leaves out the defects' absorption, below the Tauc gap or under 0.25 eV in r²SCAN. A nearly gapless cell's index can be a fifth from the others'.", "check_against_measurements": {"summary": "Against measurements on chalcogenide films and glasses, this method's mean error, and its root-mean-square error in a change, were: density 3% low and 4% (32 cases, and 1 with no value); Young's modulus 14% low and 20% (32 cases); index 7% high and 11% (18 cases); dielectric constant κ 4% high and 24% (8 cases, and 2 with no value); Tauc gap 22% low and 29% (27 cases). Over amorphous materials of all sorts, they were 1% high and 2% for 50 bond lengths, and 1% high and 13% for 53 coordination numbers. Between like materials the Tauc gap did no better than predicting no change. There were too few cases to judge dielectric constant κ. No formation energy or thermal conductivity was compared.", "properties": {"density": {"bar": "met", "least_change_taken_as_resolved": "10%"}, "Young's modulus": {"bar": "missed, with an error in a change of 20%, against a bar of 13% and 44% for predicting no change", "least_change_taken_as_resolved": "22%"}, "refractive index": {"bar": "missed, with an error in a change of 11%, against a bar of 3.5% and 22% for predicting no change", "least_change_taken_as_resolved": "13%"}, "mean bond length": {"bar": "missed, with an error in a change of 2.7% among films, against a bar of 2% and 22% for predicting no change", "least_change_taken_as_resolved": "4%"}, "mean coordination number": {"bar": "missed, with an error in a change of 13% (15% among films), against a bar of 10% and 69% for predicting no change", "least_change_taken_as_resolved": "17%"}}, "failed": {"Tauc gap, between like materials": "an error in a change of 29%, against a bar of 9% and 24% for predicting no change"}}, "remarks": ["Tauc's line is fitted to the cells' mean r²SCAN spectrum of independent electrons, raised by that much, where α is 100,000 to 400,000 cm⁻¹."], "density_g_per_cm3": {"mean": 3.242, "standard_error": 0.024, "cells": 6}, "youngs_modulus_gpa": {"mean": 25.781, "standard_error": 1.566, "cells": 6}, "refractive_index": {"mean": 2.508, "standard_error": 0.012, "cells": 4}, "static_dielectric_constant": {"mean": 11.414, "standard_error": 0.355, "cells": 4}, "tauc_gap_ev": {"mean": 1.67, "standard_error": 0.04, "cells": 4}, "mean_coordination": {"mean": 2.8, "standard_error": 0.009, "cells": 6}, "mean_bond_length_angstrom": {"mean": 2.288, "standard_error": 0.001, "cells": 6}, "formation_energy_ev_per_atom": {"mean": -0.231, "standard_error": 0.002, "cells": 6}, "reuss_lower_bound_on_youngs_modulus_gpa": 22.91, "neighbours": {"Ge": {"Ge": {"number": 0.627, "median_distance_angstrom": 2.548}, "S": {"number": 3.02, "median_distance_angstrom": 2.261}}, "S": {"Ge": {"number": 2.187, "median_distance_angstrom": 2.261}}}, "spectrum": {"note": "Near and below the gap it includes the defect states that so fast a quench leaves.", "photon_energy_ev": [0.7, 1.2, 1.7, 2.2, 2.7, 3.2, 3.7, 4.2, 4.7], "epsilon_2": [0.0, 0.052, 0.369, 1.394, 2.214, 3.447, 4.497, 5.797, 6.742]}, "notes_on_the_results": {"remarks": ["HSE06's highest filled and lowest empty levels at Γ, which may be a defect's, lie 1.53, 1.54, 1.86, 1.19 eV apart in the cells. It puts the six levels on each side of the gap 0.52 eV further apart, on average, than r²SCAN does.", "The cells' own indices are 2.511, 2.507, 2.477, 2.534, and those cells' mean density is 3.207 g/cm³."]}, "run_times": ["melt and quench on a learned NEP in LAMMPS, and an anneal on PET-MAD-S 1.6, 6 runs (100 atoms): 1,227 to 1,414 s each on 4 vCPUs (AMD EPYC).", "r²SCAN+rVV10 relaxation in VASP, 6 runs (100 atoms): 282 to 1,413 s each on 16 vCPUs (AMD EPYC).", "r²SCAN response to a field in VASP, 4 runs (100 atoms): 868 to 2,356 s each on 16 vCPUs (AMD EPYC, Intel Xeon).", "r²SCAN+rVV10 force constants in VASP, 4 runs (100 atoms): 428 to 745 s each on 16 vCPUs (AMD EPYC).", "r²SCAN+rVV10 elastic constants in VASP, 6 runs (100 atoms): 608 to 1,185 s each on 16 vCPUs (AMD EPYC).", "HSE06 levels in VASP, 4 runs (100 atoms): 107 to 184 s each on 16 vCPUs (AMD EPYC).", "r²SCAN optical spectrum in VASP, 4 runs (100 atoms): 365 to 634 s each on 16 vCPUs (AMD EPYC, Intel Xeon)."]}